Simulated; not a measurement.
{"material": "amorphous Ge₅₂Zr₂₅La₂₃ oxide", "family": "optical oxide films and glasses", "design": {"base": "Ge", "second": "La", "second_percent": 23, "third": "Zr", "third_percent": 25, "fourth": null, "fourth_percent": 0}, "nominal_atomic_percent": {"Ge": 18.02, "La": 7.97, "O": 65.34, "Zr": 8.67}, "method": "One cell of this glass, which learned potentials quenched from the melt and DFT then relaxed. One cell's values scatter about the glass's. Springs kept the hot anions from pairing. So fast a quench leaves more disorder than a real glass has, and the composition may really crystallise or unmix. VASP then calculated the cells in r²SCAN+rVV10 at one k-point, without spin. A cell counts as relaxed if no force is over 0.15 eV/Å. A learned potential proposes how the ions follow a strain or a field, and directions in which it slides are pinned. That can leave one cell's modulus a fifth too high. The moduli are Voigt's averages, an upper bound. Neighbours are counted within 1.32 times the cation's usual distance to its three nearest anions, and their means are over the cations. The mean bond length averages each kind of bond's median. The formation energy is from the elements' crystals and molecules, whose runs had their own cutoff and k-meshes, with no correction. The electrons' responses are plain r²SCAN's. The spectrum is of independent electrons on a finer mesh, with the empty bands raised by HSE06's shift. Tauc's line is fitted where α is 30,000 to 200,000 per cm, and no gap is given where it ends well below the cells' lowest transitions. The index is at 633 nm, from ε∞ in a finite field, with that spectrum's dispersion.", "check_against_measurements": {"summary": "Against measurements on dense films and bulk glasses of oxides and oxynitrides, this method's mean error, and its root-mean-square error in a change, were: density 1% low and 5% (45 cases); Young's modulus 18% low and 21% (29 cases); index 1% high and 3% (34 cases); dielectric constant κ 3% low and 37% (76 cases); Tauc gap 13% low and 23% (31 cases, and 1 with no value). Over amorphous materials of all sorts, they were 1% high and 2% for 50 bond lengths, and 1% high and 13% for 53 coordination numbers. No formation energy or thermal conductivity was compared.", "properties": {"density": {"bar": "met", "least_change_taken_as_resolved": "12%"}, "Young's modulus": {"bar": "missed, with an error in a change of 21% (23% among films), against a bar of 11% and 64% for predicting no change", "least_change_taken_as_resolved": "26%"}, "refractive index": {"bar": "missed, with an error in a change of 4.1% among films, against a bar of 3.5% and 19% for predicting no change", "least_change_taken_as_resolved": "7%"}, "dielectric constant κ": {"bar": "missed, with an error in a change of 37% (45% among films), against a bar of 15% and 90% for predicting no change", "least_change_taken_as_resolved": "57%"}, "Tauc gap": {"bar": "missed, with an error in a change of 23%, against a bar of 9% and 39% for predicting no change", "least_change_taken_as_resolved": "26%"}, "mean bond length": {"bar": "missed, with an error in a change of 2.7% among films, against a bar of 2% and 22% for predicting no change", "least_change_taken_as_resolved": "4%"}, "mean coordination number": {"bar": "missed, with an error in a change of 13% (15% among films), against a bar of 10% and 69% for predicting no change", "least_change_taken_as_resolved": "17%"}}}, "atoms_in_the_cell": {"Ge": 18, "La": 8, "O": 66, "Zr": 9}, "density_g_per_cm3": 4.985, "youngs_modulus_gpa": 91.528, "mean_coordination": 5.543, "mean_bond_length_angstrom": 2.102, "formation_energy_ev_per_atom": -2.69, "static_dielectric_constant": 13.742, "refractive_index": 1.908, "tauc_gap_ev": 5.155, "bulk_modulus_gpa": 75.198, "shear_modulus_gpa": 35.281, "electronic_dielectric_constant": 3.544, "hse06_gap_between_levels_at_gamma_ev": 4.911, "failures": [], "structure_from_the_learned_potential": {"cubic_cell_side_angstrom": 11.289, "positions_angstrom": {"Ge": [[1.53, 1.715, 7.14], [4.197, 5.538, 5.863], [1.341, 6.054, 4.164], [7.737, 2.874, 9.753], [3.13, 7.53, 11.055], [10.084, 5.131, 3.371], [0.843, 0.591, 1.1], [10.314, 9.599, 8.391], [5.899, 1.908, 0.673], [6.31, 4.635, 7.694], [0.604, 3.655, 1.407], [5.467, 5.914, 10.802], [5.957, 10.29, 10.611], [0.758, 0.32, 4.469], [2.518, 8.417, 2.603], [10.113, 1.674, 8.505], [9.068, 1.062, 5.55], [8.115, 7.185, 7.22]], "La": [[10.501, 5.56, 10.058], [5.5, 9.835, 2.693], [6.113, 1.844, 4.146], [9.083, 0.732, 2.245], [10.564, 8.701, 4.543], [4.233, 4.659, 2.439], [2.216, 10.556, 9.359], [10.549, 4.495, 6.734]], "O": [[10.228, 3.789, 2.2], [6.646, 4.524, 3.142], [2.723, 5.121, 4.971], [5.702, 4.362, 0.522], [4.92, 7.568, 10.228], [9.557, 2.158, 6.836], [2.911, 9.186, 7.213], [3.737, 5.892, 0.231], [7.113, 0.078, 2.881], [11.256, 9.521, 9.852], [7.401, 3.336, 8.067], [7.613, 0.223, 6.056], [11.106, 6.586, 3.227], [6.583, 8.009, 7.753], [8.782, 8.798, 8.04], [7.527, 2.38, 1.305], [5.755, 5.363, 9.149], [10.115, 11.159, 4.668], [5.258, 9.996, 7.018], [5.001, 11.182, 4.596], [0.476, 1.679, 5.621], [8.58, 2.076, 4.229], [9.197, 6.087, 8.01], [8.689, 5.985, 2.39], [9.696, 7.564, 0.052], [10.539, 3.426, 8.762], [2.525, 0.911, 4.474], [8.421, 4.208, 10.67], [4.863, 2.307, 1.987], [2.15, 11.103, 0.33], [6.834, 9.236, 0.451], [5.174, 6.181, 4.578], [9.685, 11.173, 7.94], [4.477, 9.96, 9.706], [9.054, 5.081, 4.782], [0.92, 9.115, 2.542], [2.48, 6.656, 2.928], [9.525, 9.044, 2.253], [4.122, 3.156, 4.331], [0.477, 2.183, 0.465], [3.691, 6.718, 7.066], [0.074, 8.835, 7.234], [1.94, 3.339, 6.729], [5.477, 0.17, 0.544], [6.9, 7.815, 3.061], [1.419, 7.737, 0.285], [8.892, 1.562, 9.785], [1.013, 7.155, 5.484], [7.03, 10.774, 9.338], [2.807, 0.545, 7.241], [1.235, 10.091, 5.129], [0.438, 0.948, 2.828], [6.164, 2.234, 10.243], [2.64, 7.99, 9.336], [10.69, 10.935, 0.748], [0.387, 4.508, 4.45], [3.47, 9.139, 3.906], [3.686, 8.541, 1.247], [4.934, 4.167, 6.71], [1.954, 3.57, 2.55], [0.596, 1.154, 8.54], [0.697, 4.96, 0.344], [7.049, 5.754, 6.531], [8.426, 7.705, 5.532], [0.651, 5.947, 8.179], [6.992, 6.386, 0.378]], "Zr": [[1.596, 7.467, 7.44], [3.424, 10.512, 5.59], [7.191, 10.167, 7.495], [2.219, 2.991, 4.582], [7.236, 6.202, 4.282], [8.096, 7.893, 1.342], [11.094, 8.875, 0.689], [7.606, 4.506, 1.304], [4.582, 8.359, 8.2]]}}, "structure_relaxed_by_dft": {"cubic_cell_side_angstrom": 11.268, "positions_angstrom": {"Ge": [[1.541, 1.73, 7.142], [4.179, 5.514, 5.839], [1.337, 6.035, 4.135], [7.714, 2.861, 9.732], [3.128, 7.51, 11.04], [10.065, 5.112, 3.355], [0.853, 0.582, 1.105], [10.284, 9.582, 8.381], [5.862, 1.933, 0.666], [6.301, 4.618, 7.667], [0.607, 3.65, 1.383], [5.454, 5.881, 10.782], [5.951, 10.283, 10.594], [0.758, 0.298, 4.467], [2.521, 8.413, 2.597], [10.105, 1.681, 8.502], [9.064, 1.069, 5.542], [8.095, 7.181, 7.213]], "La": [[10.477, 5.565, 10.036], [5.506, 9.822, 2.719], [6.107, 1.864, 4.155], [9.068, 0.742, 2.233], [10.531, 8.68, 4.535], [4.23, 4.654, 2.436], [2.221, 10.546, 9.337], [10.549, 4.504, 6.714]], "O": [[10.196, 3.771, 2.163], [6.632, 4.509, 3.141], [2.702, 5.097, 4.95], [5.699, 4.309, 0.513], [4.915, 7.546, 10.21], [9.557, 2.169, 6.825], [2.884, 9.185, 7.239], [3.731, 5.862, 0.231], [7.109, 0.094, 2.894], [11.242, 9.49, 9.836], [7.389, 3.309, 8.035], [7.595, 0.236, 6.034], [11.093, 6.57, 3.187], [6.551, 7.985, 7.723], [8.738, 8.787, 8.058], [7.507, 2.371, 1.296], [5.768, 5.353, 9.126], [10.108, 11.139, 4.662], [5.229, 9.962, 6.989], [4.993, 11.18, 4.6], [0.49, 1.66, 5.623], [8.588, 2.097, 4.217], [9.176, 6.071, 7.992], [8.676, 5.969, 2.382], [9.675, 7.546, 0.054], [10.515, 3.439, 8.754], [2.527, 0.892, 4.457], [8.391, 4.211, 10.644], [4.837, 2.305, 2.001], [2.159, 11.049, 0.352], [6.831, 9.231, 0.454], [5.159, 6.167, 4.556], [9.683, 11.166, 7.921], [4.473, 9.946, 9.689], [9.042, 5.093, 4.779], [0.926, 9.127, 2.549], [2.495, 6.651, 2.921], [9.513, 9.028, 2.257], [4.099, 3.149, 4.327], [0.507, 2.172, 0.445], [3.679, 6.71, 7.033], [0.034, 8.798, 7.207], [1.918, 3.361, 6.713], [5.471, 0.179, 0.556], [6.897, 7.816, 3.069], [1.423, 7.726, 0.303], [8.887, 1.559, 9.792], [0.983, 7.12, 5.469], [7.019, 10.767, 9.312], [2.822, 0.558, 7.233], [1.236, 10.05, 5.145], [0.441, 0.957, 2.827], [6.134, 2.218, 10.203], [2.635, 7.959, 9.319], [10.672, 10.916, 0.746], [0.369, 4.482, 4.409], [3.476, 9.116, 3.911], [3.697, 8.529, 1.243], [4.913, 4.14, 6.696], [1.955, 3.567, 2.532], [0.611, 1.164, 8.547], [0.701, 4.975, 0.342], [7.037, 5.739, 6.502], [8.416, 7.718, 5.527], [0.646, 5.95, 8.173], [6.949, 6.363, 0.421]], "Zr": [[1.587, 7.463, 7.415], [3.421, 10.488, 5.588], [7.161, 10.153, 7.468], [2.193, 2.968, 4.554], [7.22, 6.197, 4.278], [8.084, 7.879, 1.337], [11.077, 8.859, 0.697], [7.608, 4.483, 1.31], [4.566, 8.333, 8.195]]}}, "run_times": ["melt and quench on the learned potential PET-MAD-S 1.6 (with VASP's single points, to correct its pressure), 6 runs (98 to 101 atoms): 8,271 to 15,157 s each on 4 vCPUs (AMD EPYC).", "r²SCAN+rVV10 relaxation in VASP, 6 runs (98 to 101 atoms): 642 to 3,474 s each on 16 vCPUs (AMD EPYC, Intel Xeon).", "r²SCAN response to a field in VASP, 4 runs (98 to 101 atoms): 3,065 to 4,583 s each on 16 vCPUs (AMD EPYC, Intel Xeon).", "r²SCAN+rVV10 force constants in VASP, 4 runs (98 to 101 atoms): 1,588 to 3,359 s each on 16 vCPUs (AMD EPYC, Intel Xeon).", "r²SCAN+rVV10 elastic constants in VASP, 6 runs (98 to 101 atoms): 2,602 to 4,430 s each on 16 vCPUs (AMD EPYC, Intel Xeon).", "HSE06 levels in VASP, 4 runs (98 to 101 atoms): 509 to 661 s each on 16 vCPUs (AMD EPYC).", "r²SCAN optical spectrum in VASP, 4 runs (98 to 101 atoms): 817 to 1,579 s each on 16 vCPUs (AMD EPYC, Intel Xeon)."]}